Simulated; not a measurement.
{"formula": "C13H17NO3", "space_group": "Cc", "property": "electric field gradients and quadrupole couplings", "method": {"name": "r²SCAN+rVV10", "program": "dft", "known_error": "In our tests on 74 crystals, 83 quadrupole couplings of various elements lay typically 10% from the measured ones, and within 25% four times in five, though small ones can be far off."}, "notes": ["The gradients are for atoms at rest. Vzz is the tensor's principal value of largest size. A coupling is the size of eQVzz/h, for the isotope's tabulated quadrupole moment Q (Stone, IAEA, INDC(NDS)-0833, 2021). A site's number counts its element's sites in the structure's order.", "Our tests had no ²H, and no ¹⁴N in a molecule. Where water or a CH₃, NH₃ or NH₄ group turns, a measured coupling is an average, and can be far smaller.", "The remaining notes are on the crystal's structure and ground state.", "In a crystal of molecules, the gap in r²SCAN+rVV10 was typically 35 to 45% narrower than by G₀W₀ in our tests."], "caution": "Some of these results are doubtful; see the notes after them.", "values": {"sites": {"C1": {"Vzz_1e21_V_per_m2": 3.89, "asymmetry": 0.45}, "C2": {"Vzz_1e21_V_per_m2": 1.02, "asymmetry": 0.4}, "C3": {"Vzz_1e21_V_per_m2": 2.93, "asymmetry": 0.42}, "C4": {"Vzz_1e21_V_per_m2": 2.65, "asymmetry": 0.39}, "C5": {"Vzz_1e21_V_per_m2": 3.02, "asymmetry": 0.07}, "C6": {"Vzz_1e21_V_per_m2": 2.71, "asymmetry": 0.23}, "C7": {"Vzz_1e21_V_per_m2": 3.08, "asymmetry": 0.09}, "C8": {"Vzz_1e21_V_per_m2": 2.95, "asymmetry": 0.17}, "C9": {"Vzz_1e21_V_per_m2": 3.07, "asymmetry": 0.04}, "C10": {"Vzz_1e21_V_per_m2": 0.87, "asymmetry": 0.21}, "C11": {"Vzz_1e21_V_per_m2": 5.58, "asymmetry": 0.11}, "C12": {"Vzz_1e21_V_per_m2": 1.33, "asymmetry": 0.13}, "C13": {"Vzz_1e21_V_per_m2": 2.23, "asymmetry": 0.24}, "H1": {"Vzz_1e21_V_per_m2": 2.77, "asymmetry": 0.04, "isotope": "2H", "quadrupole_coupling_size_MHz": 0.191, "highest_NQR_line_MHz": 0.145}, "H2": {"Vzz_1e21_V_per_m2": 3.75, "asymmetry": 0.14, "isotope": "2H", "quadrupole_coupling_size_MHz": 0.259, "highest_NQR_line_MHz": 0.203}, "H3": {"Vzz_1e21_V_per_m2": 2.75, "asymmetry": 0.03, "isotope": "2H", "quadrupole_coupling_size_MHz": 0.19, "highest_NQR_line_MHz": 0.144}, "H4": {"Vzz_1e21_V_per_m2": 2.55, "asymmetry": 0.06, "isotope": "2H", "quadrupole_coupling_size_MHz": 0.176, "highest_NQR_line_MHz": 0.135}, "H5": {"Vzz_1e21_V_per_m2": 2.88, "asymmetry": 0.04, "isotope": "2H", "quadrupole_coupling_size_MHz": 0.199, "highest_NQR_line_MHz": 0.151}, "H6": {"Vzz_1e21_V_per_m2": 2.87, "asymmetry": 0.07, "isotope": "2H", "quadrupole_coupling_size_MHz": 0.198, "highest_NQR_line_MHz": 0.152}, "H7": {"Vzz_1e21_V_per_m2": 2.88, "asymmetry": 0.06, "isotope": "2H", "quadrupole_coupling_size_MHz": 0.199, "highest_NQR_line_MHz": 0.152}, "H8": {"Vzz_1e21_V_per_m2": 2.82, "asymmetry": 0.03, "isotope": "2H", "quadrupole_coupling_size_MHz": 0.195, "highest_NQR_line_MHz": 0.148}, "H9": {"Vzz_1e21_V_per_m2": 2.97, "asymmetry": 0.07, "isotope": "2H", "quadrupole_coupling_size_MHz": 0.205, "highest_NQR_line_MHz": 0.157}, "H10": {"Vzz_1e21_V_per_m2": 2.79, "asymmetry": 0.03, "isotope": "2H", "quadrupole_coupling_size_MHz": 0.193, "highest_NQR_line_MHz": 0.146}, "H11": {"Vzz_1e21_V_per_m2": 2.77, "asymmetry": 0.01, "isotope": "2H", "quadrupole_coupling_size_MHz": 0.191, "highest_NQR_line_MHz": 0.144}, "H12": {"Vzz_1e21_V_per_m2": 2.75, "asymmetry": 0.06, "isotope": "2H", "quadrupole_coupling_size_MHz": 0.19, "highest_NQR_line_MHz": 0.145}, "H13": {"Vzz_1e21_V_per_m2": 2.78, "asymmetry": 0.04, "isotope": "2H", "quadrupole_coupling_size_MHz": 0.192, "highest_NQR_line_MHz": 0.146}, "H14": {"Vzz_1e21_V_per_m2": 2.79, "asymmetry": 0.03, "isotope": "2H", "quadrupole_coupling_size_MHz": 0.193, "highest_NQR_line_MHz": 0.146}, "H15": {"Vzz_1e21_V_per_m2": 2.78, "asymmetry": 0.04, "isotope": "2H", "quadrupole_coupling_size_MHz": 0.192, "highest_NQR_line_MHz": 0.146}, "H16": {"Vzz_1e21_V_per_m2": 2.8, "asymmetry": 0.03, "isotope": "2H", "quadrupole_coupling_size_MHz": 0.194, "highest_NQR_line_MHz": 0.146}, "H17": {"Vzz_1e21_V_per_m2": 2.84, "asymmetry": 0.22, "isotope": "2H", "quadrupole_coupling_size_MHz": 0.196, "highest_NQR_line_MHz": 0.158}, "O1": {"Vzz_1e21_V_per_m2": -16.8, "asymmetry": 0.93, "isotope": "17O", "quadrupole_coupling_size_MHz": 10.4, "highest_NQR_line_MHz": 2.78}, "O2": {"Vzz_1e21_V_per_m2": -16.7, "asymmetry": 0.21, "isotope": "17O", "quadrupole_coupling_size_MHz": 10.3, "highest_NQR_line_MHz": 3.07}, "O3": {"Vzz_1e21_V_per_m2": -13.3, "asymmetry": 0.49, "isotope": "17O", "quadrupole_coupling_size_MHz": 8.21, "highest_NQR_line_MHz": 2.36}, "N": {"Vzz_1e21_V_per_m2": -6.88, "asymmetry": 0.5, "Vzz_axis": "at 83° to the line to its nearest atom, an H", "isotope": "14N", "quadrupole_coupling_size_MHz": 3.4, "highest_NQR_line_MHz": 2.98}}}, "structure": {"cell": {"a": 14.759, "b": 9.381, "c": 9.51, "beta": 115.12}, "sites": [["C", "4a", 0, 0.0196, 0], ["C", "4a", 0.0191, 0.1677, 0.9604], ["C", "4a", 0.0972, 0.2745, 0.5415], ["C", "4a", 0.1651, 0.2457, 0.4631], ["C", "4a", 0.1868, 0.3533, 0.3806], ["C", "4a", 0.2035, 0.1094, 0.4652], ["C", "4a", 0.2439, 0.3244, 0.2994], ["C", "4a", 0.2594, 0.0802, 0.3823], ["C", "4a", 0.2795, 0.1872, 0.2986], ["C", "4a", 0.3168, 0.3134, 0.9494], ["C", "4a", 0.4172, 0.2412, 0.0138], ["C", "4a", 0.4448, 0.1795, 0.784], ["C", "4a", 0.4862, 0.2684, 0.933], ["H", "4a", 0.0178, 0.1752, 0.8453], ["H", "4a", 0.0546, 0.4324, 0.6247], ["H", "4a", 0.0919, 0.202, 0.0484], ["H", "4a", 0.1196, 0.2064, 0.645], ["H", "4a", 0.1579, 0.4596, 0.3799], ["H", "4a", 0.1902, 0.0257, 0.533], ["H", "4a", 0.2586, 0.4092, 0.2344], ["H", "4a", 0.263, 0.2477, 0.9708], ["H", "4a", 0.2882, -0.0262, 0.3842], ["H", "4a", 0.2889, 0.3387, 0.8262], ["H", "4a", 0.3248, 0.4143, 1.011], ["H", "4a", 0.324, 0.164, 0.2352], ["H", "4a", 0.3675, 0.2081, 0.7096], ["H", "4a", 0.4488, 0.0661, 0.8111], ["H", "4a", 0.4895, 0.199, 0.7192], ["H", "4a", 0.4632, 0.2604, 0.4673], ["H", "4a", 0.4904, 0.4428, 0.7925], ["O", "4a", 0.104, 0.4202, 0.583], ["O", "4a", 0.4399, 0.1546, 0.1192], ["O", "4a", 0.5005, 0.4895, 0.1274], ["N", "4a", 0.4832, 0.418, 0.8922]], "relaxed_in": "r²SCAN+rVV10", "starting_structure": "a measured one from the Crystallography Open Database"}, "ground_state": {"method": "r²SCAN+rVV10", "program": "dft", "energy_above_hull_meV_per_atom": 148, "magnetic_order": "none"}, "notes_on_the_results": {"notes": ["By Löwdin's projections, N's p orbital along the axis of Vzz holds 1.60 electrons, and the two across it 1.24 each on average. These counts move charge from anions to cations, so they compare only between sites with like neighbours, and to about 0.03 electron. In our tests such counts followed large changes of a gradient, but not always those of about 10%.", "Where the asymmetry is near 1, Vzz's sign and axis say little.", "The remaining notes are on the crystal's structure and ground state.", "The crystal's relaxation moved far from the starting structure.", "Its volume ends 10% smaller than in the measured structure from which it began. The calculation leaves out thermal and zero-point expansion."]}, "run_times": {"this_property": ["r²SCAN+rVV10 single point with electric field gradients (68 atoms, 60 k-points): 13 s on 16 vCPUs (AMD EPYC).", "r²SCAN+rVV10 single point (68 atoms, 60 k-points): 40 s on 16 vCPUs (Intel Xeon).", "Together these used 14 vCPU-minutes."]}}